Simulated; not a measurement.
{"formula": "MgHgSe2", "space_group": "C2/m", "property": "effective masses", "method": {"name": "r²SCAN+rVV10 without spin–orbit coupling or phonons, as the bare bands' conductivity masses, averaged over each edge's carriers at 300 K", "program": "The DFT code and BoltzTraP2 26.3.1", "known_error": "In our tests against HSE06 with spin–orbit coupling, r²SCAN's mean masses were 8% off for the electrons of 12 semiconductors and 13% off for the holes of nine, which were mostly too light."}, "notes": ["A carrier's mass is the harmonic mean over directions.", "The distance to the next band is the least at one k-point, among the states within 0.1 eV of the edge.", "Spin–orbit coupling on its heavy atoms can change the masses markedly.", "Coordinates of k are in the reciprocal axes of the conventional cell.", "The remaining notes are on the crystal's structure and ground state.", "Without spin–orbit coupling, a narrow gap in r²SCAN+rVV10 of a compound of Sb, Te, Hg or Tl can be too wide as well as too narrow."], "caution": "The crystal's structure or ground state is in some doubt; see the notes after the results.", "structure": {"cell": {"a": 7.319, "b": 3.928, "c": 6.783, "beta": 85.23}, "sites": [["Mg", "2a", 0, 0, 0], ["Hg", "2d", 0, 0.5, 0.5], ["Se", "4i", 0.32, 0, 0.2079]], "relaxed_in": "r²SCAN+rVV10", "starting_structure": "a calculated one from the Alexandria database"}, "values": {"electron_mass_mₑ": 0.4, "electron_masses_by_direction_mₑ": {"at 10° from [101]": 0.17, "along b": 1.2, "at 5° from [10−1]": 1.4}, "electron_density_of_states_mass_mₑ": 0.94, "effective_density_of_conduction_states_at_300_K_per_cm3": 2.3e+19, "conduction_bottom_at": "near k = (0.9, 0, −0.41)", "distance_to_the_next_conduction_band_eV": 2.01, "hole_mass_mₑ": 0.7, "hole_masses_by_direction_mₑ": {"along b": 0.33, "at 6° from [101]": 0.86, "along [10−1]": 13}, "hole_density_of_states_mass_mₑ": 2.6, "effective_density_of_valence_states_at_300_K_per_cm3": 1e+20, "valence_top_at": "near k = (0.26, 0, 0.26)", "distance_to_the_next_valence_band_eV": 0.15}, "ground_state": {"method": "r²SCAN+rVV10", "program": "dft", "energy_above_hull_meV_per_atom": 75, "magnetic_order": "none"}, "notes_on_the_results": {"notes": ["The remaining notes are on the crystal's structure and ground state.", "The crystal's relaxation moved far from the starting structure.", "Another structure of this formula, one from Alexandria in space group Pmn2_1, lies 40 meV per atom below the crystal."]}, "run_times": {"this_property": ["r²SCAN+rVV10 single point with band energies, 6 runs (4 atoms, 96 k-points): from 6 s (bands at 2 k-points) to 12 s (bands at 251 k-points) on 4 vCPUs (AMD EPYC), summing to 61 s.", "BoltzTraP2, band interpolation and Boltzmann transport (4 atoms, 4 bands, 658 irreducible k-points): 13 s on 4 vCPUs (AMD EPYC).", "Together these used 4.9 vCPU-minutes."]}}